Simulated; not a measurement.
{"formula": "BaWTeO5F2", "space_group": "P2_1/c", "property": "point defect", "of": {"defect": "interstitial H"}, "method": {"name": "HSE06 supercell at one k-point, with the atoms held where r²SCAN left them after a search in PBEsol, and corrected for its size", "program": "VASP 6.6.1, with our DFT code for the band gap and the permittivities, and pydefect 0.10.1 for the correction"}, "notes": ["Charges from +1 to −1 were calculated, in a supercell of 80 atoms whose images lie 11.0 Å apart. There, at one mean-value k-point, away from Γ, VASP relaxed 13 defect structures with PBEsol, and then, with r²SCAN, the best at each charge that the defect held. A relaxation stops, often at its first step in the second functional, once it is predicted to gain under 4 meV more in the first or 8 meV in the second, and that gain is counted. One that runs out of steps may have up to 50 meV left. The size correction (after Kumagai and Oba) uses a static permittivity of 8 to 27 by axis.", "Only its likeliest places were calculated, so a lower one may have been missed. Only the nearest neighbours are listed, so longer bonds may be left out.", "The remaining notes are on the crystal's structure and ground state.", "In a wide-gap oxide of Ti, V, Nb, Ta, Mo or W, the gap in r²SCAN is typically 0 to 15% below the measured edge of absorption, by our tests."], "caution": "Some of these results are doubtful; see the notes after them.", "values": {"host_band_gap_eV": 4.53, "stable_charges": [1, 0, -1], "transition_levels": [{"charges": "+1/0", "above_valence_band_eV": 3.51, "below_conduction_band_eV": 1.02}, {"charges": "0/-1", "above_valence_band_eV": 4.17, "below_conduction_band_eV": 0.36}]}, "structure": {"cell": {"a": 5.488, "b": 9.968, "c": 12.33, "beta": 115.14}, "sites": [["Ba", "4e", 0.0793, 0.044, 0.3378], ["W", "4e", 0.3875, 0.2349, 0.641], ["Te", "4e", 0.4287, 0.6114, 0.5714], ["O", "4e", 0.2657, 0.736, 0.7684], ["O", "4e", 0.2885, 0.0984, 0.15], ["O", "4e", 0.2925, 0.1617, 0.7588], ["O", "4e", 0.2897, 0.5147, 0.408], ["O", "4e", 0.4083, 0.2495, 0.9852], ["F", "4e", 0.0002, 0.6715, 0.9718], ["F", "4e", 0.4163, 0.0309, 0.5999]], "relaxed_in": "r²SCAN", "starting_structure": "a measured one from the Crystallography Open Database"}, "ground_state": {"method": "r²SCAN", "program": "our DFT code", "energy_above_hull_meV_per_atom": 0, "magnetic_order": "none"}, "notes_on_the_results": {"notes": ["VASP then ran HSE06 on three of the defect's structures and on the perfect cell, with the atoms held. Those are the states that were stable in r²SCAN or might become so, and the hybrid hasn't tested any other charge. The valence-band top is the perfect cell's highest level, moved by r²SCAN's step from its k-point to the true top, and the gap of 4.5 eV is HSE06's by our DFT code. These values leave out spin–orbit coupling, which narrows the ground state's gap by 0.05 eV.", "As the Fermi level rises through the gap, the defect's charge goes from +1 to 0, then −1. (+1/0) lies 3.51 eV above the valence-band top and 1.02 eV below the conduction-band bottom. (0/−1) lies 4.17 eV above the valence-band top and 0.36 eV below the conduction-band bottom.", "Counting from the valence-band top, the study from r²SCAN's energies, in the same gap, has (+1/0) at 3.57 eV; (0/−1) at 3.82 eV.", "At a charge of +1, it has 1 O at 1.03 Å. At a charge of 0, with one unpaired electron and 82% of the atoms' spin on one W, it has 1 O at 1.00 Å. At a charge of −1, it has 1 Te at 1.69 Å.", "In the study in r²SCAN, the last electron at a charge of −1 is bound hardly more deeply, if at all, than one that traps itself in the perfect crystal, which gains 0.92 eV with its self-interaction avoided. So it may belong or pass to the host, and that charge may not be stable. In such a compound of W, HSE06's gap may be too wide as well as too narrow, and the levels' depths err with it."], "on_the_method": {"known_error": "This sort of defect wasn't checked systematically, but donors' levels deeper than 0.1 eV were 0.3 eV from measured ones on average, and anion vacancies' 0.5 eV."}}, "run_times": {"this_property": ["Our DFT code, r²SCAN single point (40 atoms, 16 k-points): 24 s on 4 vCPUs (AMD EPYC).", "Our DFT code, HSE06 single point with band energies (40 atoms, 8 k-points, bands at 1 k-point): 5.1 min on 16 vCPUs (AMD EPYC).", "Our DFT code, r²SCAN single point with band energies (40 atoms, 45 k-points, bands at 4 k-points): 18 s on 16 vCPUs (AMD EPYC).", "Our DFT code, r²SCAN DFPT Γ-point phonons, permittivity and Born charges with their ground state (40 atoms, 16 k-points, further k-points of its own for the field's response): 2.2 min on 16 vCPUs (AMD EPYC).", "pydefect, finite-size charge corrections, 15 runs: 2 to 4 s each on 4 vCPUs (AMD EPYC), summing to 43 s.", "Its runs, timed or not, include those on the perfect crystal, and the semilocal search for the defect's structures."]}}